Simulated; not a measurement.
{"material": "amorphous In₁₄Ga₈Te₇₃Se₅", "family": "selector and phase-change alloys", "design": {"base": "Te", "second": "Se", "second_percent": 5, "third": "In", "third_percent": 14, "fourth": "Ga", "fourth_percent": 8}, "nominal_atomic_percent": {"Ga": 8.0, "In": 14.0, "Se": 5.0, "Te": 73.0}, "method": "A learned potential (a NEP) made 4 melts of about 100 atoms at 1400 K. The DFT code then cooled them on r²SCAN+rVV10's own forces, from 1200 to 300 K at 14 K/ps under 0.3 GPa, at Γ, with large-core PAW datasets, a cutoff of 300 eV, a smearing of 0.15 eV, steps of 10 fs and a loose convergence of the electrons. It then relaxed the atoms and the volume at 0 K, with its usual datasets. The load was chosen to bring six trial glasses near their measured densities when a learned potential cooled them. So fast a quench leaves more disorder than a real glass has, and the composition may really crystallise or unmix. The DFT code calculated the cells in r²SCAN+rVV10 at Γ, without spin. A cell counts as relaxed if no force is over 0.15 eV/Å. A learned potential proposes how the ions follow a strain or a field, and directions in which it slides are pinned. That can leave one cell's modulus a fifth too high. The moduli are Voigt's averages, an upper bound. Neighbours are counted within 0.4 Å of the sum of their covalent radii but not across four-membered rings, and their means are over the atoms. The mean bond length averages each kind of bond's median. The formation energy is from the elements' crystals, in the same build and at the same cutoff but on their own k-meshes, with no correction. The electrons' responses are plain r²SCAN's. ε∞ and the Born charges are by perturbation theory, on a shifted 2×2×2 mesh. The spectrum is the DFT code's, of independent electrons on a 2×2×2 mesh, with the empty bands raised by HSE06's shift. Tauc's line is fitted where α is 100,000 to 400,000 per cm. The index is at 1550 nm, from that spectrum alone. The index leaves out the defects' absorption, below the Tauc gap or under 0.25 eV in r²SCAN. From that cut up to the foot of the range of Tauc's fit, or to 0.2 eV above the cut if that is higher, ε₂ is capped by a curve of Tauc's form, (1 − cut/E)², which is scaled to meet the spectrum there, so that ε₂ falls to zero with no step. That shape is a choice. The index's standard error holds the cut and the cap still. A nearly gapless cell's index can be a fifth from the others'. In plain r²SCAN the mean gap of the cells is 0.79 eV at Γ, but 0.67 eV on the spectrum's mesh, so a gap at Γ can overstate a cell's band gap.", "check_against_measurements": "None of these values has been checked against measurements.", "density_g_per_cm3": {"mean": 5.584, "standard_error": 0.024, "cells": 4}, "youngs_modulus_gpa": null, "refractive_index": {"mean": 3.881, "standard_error": 0.067, "cells": 4}, "static_dielectric_constant": {"mean": 28.286, "standard_error": 0.992, "cells": 4}, "tauc_gap_ev": {"mean": 0.872, "standard_error": 0.076, "cells": 4}, "mean_coordination": {"mean": 2.93, "standard_error": 0.025, "cells": 4}, "mean_bond_length_angstrom": {"mean": 2.798, "standard_error": 0.005, "cells": 4}, "formation_energy_ev_per_atom": {"mean": -0.146, "standard_error": 0.003, "cells": 4}, "reuss_lower_bound_on_youngs_modulus_gpa": null, "neighbours": {"Ga": {"Se": {"number": 0.5, "median_distance_angstrom": 2.44}, "Te": {"number": 3.5, "median_distance_angstrom": 2.647}}, "In": {"Se": {"number": 0.411, "median_distance_angstrom": 2.649}, "Te": {"number": 3.75, "median_distance_angstrom": 2.851}}, "Se": {"Ga": {"number": 0.8, "median_distance_angstrom": 2.44}, "In": {"number": 1.15, "median_distance_angstrom": 2.649}, "Te": {"number": 0.55, "median_distance_angstrom": 2.657}}, "Te": {"Ga": {"number": 0.384, "median_distance_angstrom": 2.647}, "In": {"number": 0.719, "median_distance_angstrom": 2.851}, "Se": {"number": 0.038, "median_distance_angstrom": 2.657}, "Te": {"number": 1.466, "median_distance_angstrom": 2.875}}}, "spectrum": {"note": "Near and below the gap it includes the defect states that so fast a quench leaves. There one cell's transition can dominate, and so coarse a mesh can exaggerate it.", "photon_energy_ev": [0.4, 0.9, 1.4, 1.9, 2.4, 2.9, 3.4, 3.9], "epsilon_2": [0.0, 0.066, 6.364, 13.119, 15.515, 15.141, 13.101, 9.968]}, "each_cells_hse06_gap_between_levels_at_gamma_ev": [1.127, 1.082, 1.206, 1.013], "hse06_shift_of_the_spectrum_ev": 0.339, "each_cells_refractive_index": [4.059, 3.856, 3.864, 3.738], "notes_on_the_results": {"why_null": "Values of youngs_modulus_gpa and reuss_lower_bound_on_youngs_modulus_gpa that aren't known to be sound are left out.", "remarks": ["HSE06's highest filled and lowest empty levels at Γ may be a defect's.", "HSE06's shift is how much further apart it puts the six levels on each side of the gap, on average, than r²SCAN does.", "Tauc's line is fitted to the cells' mean r²SCAN spectrum of independent electrons, raised by HSE06's shift, where α is 100,000 to 400,000 cm⁻¹.", "The cells that have a spectrum have a mean density of 5.584 g/cm³.", "The index depends on the place and the shape of its cut. With a linear ramp from 0.2 eV below the cut to 0.2 eV above it, in place of the cap, it would be 3.885."]}, "run_times": ["melt and quench on a learned NEP in LAMMPS, and an anneal on PET-MAD-S 1.6, of which only 4 hot melts are used here, 6 runs (100 atoms): 804 to 1,054 s each on 4 vCPUs (AMD EPYC).", "r²SCAN+rVV10 dynamics in the DFT code, for one of a quench's four stages, 16 runs (100 atoms): 197 to 373 s each on one H100.", "r²SCAN+rVV10 relaxation, 4 runs (100 atoms): 135 to 310 s each on 8 vCPUs (AMD EPYC, Intel Xeon).", "r²SCAN optical spectrum and HSE06 levels in the DFT code, 4 runs (100 atoms): 142 to 324 s each on 16 vCPUs (AMD EPYC, Intel Xeon).", "r²SCAN+rVV10 elastic constants in the DFT code, with the ions' moves proposed by the learned potential PET-MAD-S 1.6, 4 runs (100 atoms): 247 to 407 s each on 16 vCPUs (AMD EPYC, Intel Xeon).", "r²SCAN response to a field in the DFT code, 4 runs (100 atoms): 26 to 31 s each on one H100.", "r²SCAN+rVV10 force constants in the DFT code, along moves proposed by the learned potential PET-MAD-S 1.6, 4 runs (100 atoms): 217 to 320 s each on 16 vCPUs (AMD EPYC, Intel Xeon)."]}